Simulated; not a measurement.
{"formula": "Ni3Cu", "space_group": "P6_3/mmc", "property": "orbital make-up of the electronic states", "method": {"name": "r²SCAN, with Löwdin's projections of the states", "program": "our DFT code", "known_error": "In our tests on 61 crystals, our DFT code and VASP agreed within 0.05 eV on a centre and 1 point on a share nine times in ten, but another choice of orbitals often changes a share by 10 to 60% of itself, and typically moves a centre by 0.1 eV, or by 0.3 for an early metal's d and 0.7 for a metal's p."}, "notes": ["Our DFT code projects the states on free atoms' orbitals, made orthogonal by Löwdin's method, and our own script averages over energy, so counts and shares are approximate.", "A shell's centre is the mean energy of the middle 80% of its filled states, over all its element's atoms, and its marks are the means around their 10% and 90% points. Its count includes its share of the bonds, so a formally empty shell has one too.", "Energies are from the Fermi level, and states are counted down to −12 eV. A shell may have gaps between its marks, so its centre is a mean and needn't be a level. Weight in a distant band can pull a mark far out, and the centre too.", "Densities of states are of both spins, and are converged to about 5%, except beside narrow peaks and in dips. Those at the Fermi level are averaged over about 0.1 eV, so beside a steep edge they take in its tail.", "The rest of the states lies in shells that aren't named, such as most elements' outer s, or in no orbital, as between the atoms. Most metals' empty p shells aren't projected on, so their neighbours' counts and shares take in part of that weight.", "The remaining notes are on the crystal's structure and ground state.", "r²SCAN can give a metal moments that are too large, or that the real one lacks, and can choose the wrong order."], "caution": "The crystal's structure or ground state is in some doubt; see the notes after the results.", "structure": {"cell": {"a": 4.935, "c": 4.069}, "sites": [["Ni", "6h", 0.8346, 0.6692, 0.25], ["Cu", "2c", "1/3", "2/3", 0.25]], "relaxed_in": "r²SCAN", "starting_structure": "a calculated one from the Alexandria database"}, "values": {"filled_shells": {"Ni 3d": {"electrons_per_atom": 8.9, "centre_eV": -1.98, "lower_mark_eV": -4.1, "upper_mark_eV": -0.5}, "Cu 3d": {"electrons_per_atom": 9.7, "centre_eV": -3.0, "lower_mark_eV": -4.4, "upper_mark_eV": -1.1}}, "states_at_the_fermi_level_per_eV_per_atom": 0.76, "mean_states_per_eV_per_atom_in_ranges_from_the_fermi_level": {"−1.5 to 0 eV": 2.1, "−0.3 to 0 eV": 1.22, "0 to 0.3 eV": 0.65, "0 to 1.5 eV": 0.54}, "shares_at_the_fermi_level_percent": {"Ni 3d": 82, "Cu 3d": 6, "the rest": 12}, "states_at_the_fermi_level_per_eV_per_atom_of_its_element": {"Ni 3d": 0.82, "Cu 3d": 0.2}}, "ground_state": {"method": "r²SCAN", "program": "our DFT code", "energy_above_hull_meV_per_atom": 67, "magnetic_order": "ferromagnetic"}, "notes_on_the_results": {"notes": ["Within 1.5 eV of the Fermi level the density of states, per eV and atom and averaged over about 0.1 eV, is highest (3.12) at −0.90 eV. Within 1.5 eV of the Fermi level it is lowest (0.25) at +1.40 eV.", "The remaining notes are on the crystal's structure and ground state.", "Another structure of this formula, one from Alexandria in space group R-3m, lies 41 meV per atom below the crystal."]}, "run_times": {"this_property": ["Our DFT code, r²SCAN single point with density of states, 2 runs (8 atoms, 3,600-point k-mesh for the density of states, spin-polarised): 31 s (576 k-points) and 50 s (13×13×13 k-mesh) on 16 vCPUs (AMD EPYC)."]}}